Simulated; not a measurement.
{"film": "amorphous In–Ga–Zn oxide (In:Ga:Zn = 1:1:4)", "defect": "an oxygen vacancy", "method": "Plane-wave PAW DFT in VASP 6.6.1, with the potentials In_d, Ga_d_GW, Zn, O and H, at 450 eV, in a periodic amorphous cell of about 72 metal atoms, made self-consistent at the one k-point (¼, ¼, ¼). Each run begins with a rough one in PBEsol, which in a charged cell gives a BRMIX warning, as it starts from neutral atoms. Every run is a single point at a structure that r²SCAN relaxed in our DFT code, in a cell that a learned potential had quenched. A defect's structure is a minimum from a search about one site. It needn't be the lowest there, nor its charge the stable one. The cell has one defect for about 100 O, and a uniform background cancels any charge. Its O are matched to the perfect film's by the least movement, which also names any vacant site, and a distance from the defect is from the nearest of that site and its H. r²SCAN and LAK are meta-GGAs, and HSE06 is a screened hybrid. A quadrupole coupling, as NMR sees it, is C_Q = eQV_zz/h, where V_zz is the largest principal value in size of the electric field gradient at the nucleus, with the atoms at rest and no spin. η is that tensor's asymmetry, from 0 to 1, and near 1 the sign of C_Q means little. Q is 2.85783 for ²H, −25.58 for ¹⁷O, 772 for ¹¹⁵In, 107 for ⁷¹Ga and 122 for ⁶⁷Zn, in mb (Pyykkö, Mol. Phys. 116, 1328, 2018), the last good to 8%. The cores are frozen, so their polarisation is left out. The atoms described are any H, any hydroxyl's O, the nearest metal to any H on metal and, where electrons are trapped, the nearby metal or pair of metals whose spheres gain most s electrons in r²SCAN. Beside an H, those must also match the metals that hold the electrons in our DFT code. If that leaves no O or no metal, the most changed one is added, which is that within 4 Å whose 1s level the defect moves most, up or down. In, Ga and Zn count as bonded to O within 2.65, 2.35 and 2.5 Å, and to H within 2.45, 2.2 and 2.25, and H to O within 1.3.", "film's_making": "The film is modelled by 6 cubic, periodic and stoichiometric cells of 156 atoms, with no surface and no hydrogen of their own. A learned potential cooled each from a melt, at 10 K/ps from 1,900 to 700 K, at no pressure. 2 more of this film's cells were dropped for beginning to crystallise. r²SCAN relaxed the cells to zero pressure, though a cube keeps a shear stress of about 1 GPa, and aged them: it put a vacancy (neutral, and +2) or a proton at each O, or a hydride beside each metal atom, relaxed, undid that and relaxed again, and kept any form that was over 0.04 eV lower with no O–O or metal–metal bond. A wider search can still find lower ones. A sputtered or ALD film isn't made so, and its structure may differ.", "known_errors": "Against PySCF's r²SCAN with all electrons in 11 small molecules, the gradients at In, Ga and Zn were on average 10 to 12% too small with the usual potentials, and 2 to 4% with semicore ones, which free the next s and p shells. With either they were about 4% too small at O, and 3% too large at H. In four cells of amorphous InGaZnO₄, semicore potentials raised In's by 10%, Ga's by 9% and Zn's by 4%. No value here is corrected for that. In five defects' cells with the usual potentials, a cutoff of 600 eV or four k-points moved an element's in r²SCAN by under 1% on average. No larger cell was tried, and no second code has repeated a film.", "lab_check": "Against seven measured couplings of Zn, Ga and O in crystalline oxides and hydroxides, r²SCAN's median miss was 20%, which misses our bar of 15%, LAK's 20% and HSE06's 18%. r²SCAN's were 20 to 26% too small at three Ga, 43% at the one Zn, and up to 17% too large at three O. With semicore potentials, which we tried afterwards, its median miss was 18%. We found none at In or H, or in a film.", "series": "Quadrupole couplings: oxygen vacancies in amorphous In–Ga–Zn oxide (In:Ga:Zn = 1:1:4)", "cell": {"name": "cell 4, site 125", "atoms_with_no_defect": "In12 Ga12 Zn48 O84", "side_Å": 12.52, "film's_density_g/cm³": 5.7}, "charge": "0", "metals_about_the_vacant_site_in_the_perfect_film": "InZn3", "atoms_within_4_Å_of_the_defect_or_described_below,_by_their_numbers_in_this_cell,_xyz_in_Å": "the vacant site: 0.00 0.00 0.00; Zn 65: -0.15 -1.49 0.01; Zn 44: 0.16 0.45 -1.65; In 5: 0.61 0.63 1.70; Zn 25: -2.19 1.10 0.32; O 105: -1.48 1.59 -1.42; O 131: 1.80 2.04 0.77; O 122: -1.29 1.53 2.00; O 93: -1.59 -2.01 -1.34; O 94: 1.85 -2.27 0.36; O 79: 0.72 -1.12 2.79; O 152: -0.79 -2.92 1.19; O 87: 0.11 -0.61 -3.30; O 120: 1.13 2.08 -2.40; Zn 69: 3.15 -1.43 -0.91; O 115: -3.58 -0.22 0.06; Ga 14: -0.85 -2.07 2.80; Ga 15: -3.36 -1.42 -1.24; In 10: 1.51 3.48 -0.76; O 76: 3.67 0.34 -1.51; O 95: -2.40 -1.15 2.98", "about_this_form": ["In r²SCAN this form's highest filled level lies 0.3 to 0.7 eV under the conduction edge. "], "nuclei": [{"nucleus": "¹⁷O of atom 105", "is": "the most changed O within 4 Å", "neighbours_(and_how_many_O_each_metal_has)": "Zn at 1.94 Å (4 O), Zn at 1.95 Å (4 O), Zn at 2.01 Å (4 O), Zn at 2.02 Å (3 O)", "from_the_defect_Å": 2.6, "in_the_perfect_film": "Zn at 1.92 Å (4 O), Zn at 1.96 Å (4 O), Zn at 1.97 Å (4 O), Zn at 2.03 Å (4 O)", "moved_from_there_Å": 0.13, "in_the_perfect_film_in_r²SCAN": {"C_Q_MHz": 1.59, "η": 0.41}, "C_Q_MHz": {"r²SCAN": 1.61, "LAK": 1.53, "HSE06": 1.64}, "η": {"r²SCAN": 0.35, "LAK": 0.28, "HSE06": 0.31}}, {"nucleus": "⁶⁷Zn of atom 65", "is": "a metal with a share of the trapped electrons", "neighbours": "O at 1.96, 2.05 and 2.18 Å; nearest metal Zn at 2.57 Å", "from_the_defect_Å": 1.5, "in_the_perfect_film": "O at 1.88, 1.89, 2.02 and 2.08 Å; nearest metal Ga at 2.89 Å", "moved_from_there_Å": 0.38, "s_electrons_gained_in_r²SCAN": 0.06, "in_the_perfect_film_in_r²SCAN": {"C_Q_MHz": 32.8, "η": 0.84}, "C_Q_MHz": {"r²SCAN": 28.5, "LAK": 29.2, "HSE06": 29.0}, "η": {"r²SCAN": 0.55, "LAK": 0.59, "HSE06": 0.62}}, {"nucleus": "¹¹⁵In of atom 5", "is": "a metal with a share of the trapped electrons", "neighbours": "O at 2.06, 2.06, 2.12 and 2.23 Å; nearest metal Zn at 2.82 Å", "from_the_defect_Å": 1.92, "in_the_perfect_film": "O at 2.06, 2.06, 2.12, 2.13 and 2.15 Å; nearest metal Zn at 3.03 Å", "moved_from_there_Å": 0.22, "s_electrons_gained_in_r²SCAN": 0.04, "in_the_perfect_film_in_r²SCAN": {"C_Q_MHz": 201, "η": 0.53}, "C_Q_MHz": {"r²SCAN": -205, "LAK": -199, "HSE06": -210}, "η": {"r²SCAN": 0.42, "LAK": 0.48, "HSE06": 0.47}}], "other_atoms_within_4_Å": {"columns": "the atom (and its neighbours), its distance from the defect in Å, C_Q in MHz in the perfect film in r²SCAN, the same here in r²SCAN, LAK and HSE06, and η here in r²SCAN", "rows": ["Zn 44 (3 O, was 4 O) 1.72 21.0 14.0 14.4 14.4 0.70", "Zn 25 (4 O) 2.47 22.5 28.2 28.6 28.7 0.29", "O 131 (In3Zn) 2.83 2.37 2.20 2.07 2.35 0.83", "O 122 (InZn3) 2.83 1.26 0.44 0.47 0.51 0.74", "O 93 (GaZn3) 2.90 -3.36 -2.79 -2.76 -2.91 0.20", "O 94 (GaZn3) 2.95 -3.62 -2.99 -2.91 -3.11 0.58", "O 79 (InGaZn2) 3.09 -2.15 2.69 2.50 2.78 0.40", "O 152 (GaZn2) 3.25 4.36 4.89 4.51 5.13 0.35", "O 87 (Zn3) 3.36 4.16 3.84 3.61 3.97 0.38", "O 120 (In2Zn2) 3.37 -2.05 1.81 1.68 1.94 0.85", "Zn 69 (4 O) 3.58 -19.5 -19.5 -19.8 -20.2 0.64", "O 115 (GaZn2) 3.58 4.85 -4.68 -4.39 -4.87 0.98", "Ga 14 (4 O) 3.59 -11.1 11.1 11.0 11.6 0.81", "Ga 15 (4 O) 3.85 -16.9 -16.2 -16.2 -17.0 0.74", "In 10 (6 O) 3.87 113 103 103 108 0.59", "O 76 (In2GaZn) 3.98 -2.92 -3.06 -2.97 -3.11 0.39", "O 95 (GaZn2) 3.99 5.21 5.34 4.95 5.53 0.28"]}, "run_times": ["r²SCAN ground state, with core levels and field gradients, in VASP, 2 runs (155 to 156 atoms): 434 to 666 s each on 16 vCPUs (AMD EPYC).", "LAK ground state, with core levels and field gradients, in VASP (155 atoms): 813 s on 16 vCPUs (AMD EPYC).", "HSE06 ground state, with core levels and field gradients, in VASP (155 atoms): 3,250 s on 16 vCPUs (Intel Xeon)."]}